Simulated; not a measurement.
{"formula": "Na3HPo", "space_group": "Pm-3m", "property": "Bader charges", "method": {"name": "r²SCAN, with Bader's analysis of the density", "program": "our DFT code", "known_error": "In our tests on over 100 crystals, our DFT code's and VASP's mean charges of an element differed by 0.01 e in the median, and by about 0.3 e at most, in perchlorates, where our DFT code's match a calculation with all the electrons."}, "notes": ["A Bader charge is not an oxidation state: in a salt it's usually smaller, and in an alloy it also counts how the atoms share the space.", "Our own script averages the atoms' charges, and gives any maximum of the density on a bond between two like atoms of a non-metal or metalloid to those atoms.", "The values leave out spin–orbit coupling.", "The remaining notes are on the crystal's structure and ground state.", "Nearly all the compounds of Po from which the hull is built are copies of like elements' compounds, so a missing competing phase is likelier than usual.", "Without spin–orbit coupling, the gap in r²SCAN of a compound of Pb, Bi or Po can be far wider than the real one, as it is in PbTe and Bi₂Te₃.", "With spin–orbit coupling a gap in r²SCAN is usually too narrow, so it needn't be nearer the real one than the gap without."], "values": {"mean_charges_e": {"Na": 0.83, "H": -0.84, "Po": -1.63}, "mean_basin_volumes_Å3": {"Na": 10.2, "H": 17.6, "Po": 63.0}}, "structure": {"cell": {"a": 4.81}, "sites": [["Na", "3c", 0, 0.5, 0.5], ["H", "1b", 0.5, 0.5, 0.5], ["Po", "1a", 0, 0, 0]], "relaxed_in": "r²SCAN", "starting_structure": "a guess, made by putting other elements into another crystal's structure, with its cell estimated from like compounds, by learned potentials and a fit to DFT's volumes"}, "ground_state": {"method": "r²SCAN", "program": "our DFT code", "energy_above_hull_meV_per_atom": 0, "magnetic_order": "none"}, "run_times": {"this_property": ["Our DFT code, r²SCAN single point with Bader charges (5 atoms, 500 k-points): 6 s on 4 vCPUs (Intel Xeon)."]}}